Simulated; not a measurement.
{"formula": "Hf3O3N2", "space_group": "Cmcm", "property": "point defect", "of": {"defect": "interstitial H"}, "method": {"name": "r²SCAN supercell at one k-point, searched from several starting structures in PBEsol, corrected for its size, and set against HSE06's band edges", "program": "VASP 6.6.1, with our DFT code for the band edges and the permittivity, and pydefect 0.10.1 for the correction", "known_error": "Hydrogen's levels were 0.07 eV from measured ones on average in eight semiconductors, though in wide gaps it came out deep where a shallow state is also seen; formation energies were 0.5 eV off for Schottky and Frenkel pairs, nearly all in halides, and a like calculation of neutral oxygen vacancies was 0.8 eV off."}, "notes": ["Charges from +1 to −3 were calculated, in a supercell of 80 atoms whose images lie 10.5 Å apart. There, at one mean-value k-point, away from Γ, VASP relaxed 19 defect structures with PBEsol, and then, with r²SCAN, the best at each charge that the defect held. A relaxation stops, often at its first step in the second functional, once it is predicted to gain under 4 meV more in the first or 8 meV in the second, and that gain is counted. One that runs out of steps may have up to 50 meV left. The size correction (after Kumagai and Oba) uses a static permittivity of 12 to 22 by axis.", "A charge more negative than −1 would be unusual for this defect, and isn't counted. Its last electrons may be trapped on the host's atoms beside it. Whether a charge more negative than −1 is stable isn't known, since that turns on an energy that this method can't give.", "Only its likeliest places were calculated, so a lower one may have been missed. Only the nearest neighbours are listed, so longer bonds may be left out. HSE06 often makes so wide a gap too narrow, by a few tenths of an eV or, in the widest, by over 2 eV, so levels may lie further from one edge or both than is given, and one just inside the true gap may be missed. The edges' error also passes into the formation energies of charged states, and of those with a shallow or localised carrier.", "The remaining notes are on the crystal's structure and ground state.", "The gap in r²SCAN is typically 20 to 30% too narrow, by our tests."], "caution": "Some of these results are doubtful; see the notes after them.", "values": {"host_band_gap_eV": 4.58, "stable_charges": [1, -1], "further_charges_may_be_stable": true, "transition_levels": [{"charges": "+1/-1", "above_valence_band_eV": 2.78, "below_conduction_band_eV": 1.79}], "formation_energy_with_fermi_level_at_valence_band_top_eV": {"+1": -1.29, "-1": 4.28}, "formation_energy_with_fermi_level_in_mid_gap_eV": 1.0, "growth_for_these_energies": {"favours_the_defect": "most", "chemical_potentials_from_elements_at_0_K_eV": {"H": -0.71}, "in_equilibrium_with": ["H₂ gas at 1000 K and 1 bar"]}}, "structure": {"cell": {"a": 4.031, "b": 10.51, "c": 10.535}, "sites": [["Hf", "4c", 0, 0.1918, 0.25], ["Hf", "8f", 0, 0.1438, 0.5571], ["O", "4c", 0, 0.7519, 0.25], ["O", "8f", 0, 0.0436, 0.116], ["N", "8f", 0, 0.3008, 0.0789]], "relaxed_in": "r²SCAN", "starting_structure": "a calculated one from the Materials Project"}, "ground_state": {"method": "r²SCAN", "program": "our DFT code", "energy_above_hull_meV_per_atom": 25, "magnetic_order": "none"}, "notes_on_the_results": {"notes": ["Aligned by the mean electrostatic potential, HSE06's valence-band top lies 0.48 eV below r²SCAN's, and its conduction-band bottom 0.32 eV above r²SCAN's, whose gap is 3.77 eV with the supercell's settings. These values leave out spin–orbit coupling, which hardly changes the ground state's gap. Unless it is said below, a deep level stays put while those edges move, so its depth changes by that edge's shift.", "The level (+1/−1) takes more than one electron at once (negative U), and there the charge 0 lies 1.37 eV higher with its electron self-trapped (and its self-interaction taken out).", "At a charge of +1, it has 1 N at 1.05 Å. At a charge of −1, it has 2 Hf at 2.06 Å and 1 O at 2.23 Å. At a charge of −2, with one unpaired electron and 75% of the atoms' spin on four Hf, it has 2 Hf at 1.95 Å and 1 O at 2.34 Å, and one O atom has moved 0.7 Å away from it. At a charge of −3, it has 2 Hf at 1.88 Å, and one O atom has moved 0.8 Å away from it.", "The following capture's numbers are only for information, and aren't settled, since the energy of one of its two charges isn't. At a charge of −2 the defect can capture a hole from the valence-band top, which frees 4.23 eV. The atoms then move, by 2.1 amu^½ Å in mass-weighted distance, and give 0.75 eV to phonons, so the emission peaks at 3.48 eV. Of that relaxation, 0.23 eV is the correction for the cell's size, mostly for the ions' polarisation beyond it. The motion and its forces are only those within the cell. By the forces that set off that motion, the phonons' mean energy is 62 meV, and so the Huang–Rhys factor is 12. That makes the band 0.51 eV wide at half its height in the cold, and 0.56 eV at 300 K. The two states' parabolas cross 4.0 eV up, which is the classical barrier to capture without light. Any error in HSE06's gap passes into these energies.", "These numbers aren't settled, and are only for information. With the Fermi level at the valence-band top, the formation energy came out at 8.51 eV at a charge of −2 and 12.89 eV at −3. Counted from the valence-band top, the runs put the level (−1/−2) at 4.23 eV and the level (−2/−3) at 4.38 eV.", "With the Fermi level at the valence-band top, the formation energy is 2.86 eV at a charge of 0. By these runs that charge is never stable.", "H₂ is taken as no richer than at 1000 K and 1 bar, and all else is at 0 K. Steam and hydrogen's other gaseous compounds are counted only as solids at 0 K, so in a crystal that hydrogen reduces easily the true formation energy is higher. With the Fermi level less than 1.29 eV above the valence-band top, or less than 0.30 eV below the conduction-band bottom, its energy is below zero, so it would form until it had pushed the Fermi level back.", "The remaining notes are on the crystal's structure and ground state.", "The crystal lies 25 meV per atom above another structure of this formula, one from our own calculations in space group Cmc2_1."]}, "run_times": {"this_property": ["Our DFT code, r²SCAN single point (16 atoms, 48 k-points): 7 s on 4 vCPUs (Intel Xeon).", "Our DFT code, HSE06 single point with band energies (16 atoms, 24 k-points, bands at 3 k-points): 56 s on 16 vCPUs (Intel Xeon).", "Our DFT code, r²SCAN single point with band energies (16 atoms, 96 k-points, bands at 4 k-points): 12 s on 4 vCPUs (Intel Xeon 6975P-C).", "Our DFT code, r²SCAN DFPT Γ-point phonons, permittivity and Born charges with their ground state (16 atoms, 48 k-points, further k-points of its own for the field's response): 60 s on 16 vCPUs (AMD EPYC).", "pydefect, finite-size charge corrections, 28 runs: 1 to 3 s each on 4 vCPUs, summing to 54 s.", "Its runs, timed or not, include those on the perfect crystal, and any on an element, but not those behind its hull of competing phases."]}}